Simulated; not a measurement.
{"formula": "AlS", "space_group": "C2/m", "property": "electric field gradients and quadrupole couplings", "method": {"name": "r²SCAN+rVV10", "program": "dft", "known_error": "In our tests on 74 crystals, 83 quadrupole couplings of various elements lay typically 10% from the measured ones, and within 25% four times in five, though small ones can be far off."}, "notes": ["The gradients are for atoms at rest. Vzz is the tensor's principal value of largest size. A coupling is the size of eQVzz/h, for the isotope's tabulated quadrupole moment Q (Stone, IAEA, INDC(NDS)-0833, 2021). A site's number counts its element's sites in the structure's order.", "The remaining notes are on the crystal's structure and ground state.", "The gap in r²SCAN+rVV10 is typically 20 to 30% too narrow, by our tests."], "caution": "The crystal's structure or ground state is in some doubt; see the notes after the results.", "structure": {"cell": {"a": 16.025, "b": 3.6, "c": 9.555, "beta": 106.66}, "sites": [["Al", "4i", 0.0748, 0, 0.0961], ["Al", "4i", 0.2365, 0, 0.7065], ["Al", "4i", 0.3471, 0, 0.5618], ["S", "4i", 0.064, 0, 0.3333], ["S", "4i", 0.3555, 0, 0.3229], ["S", "4i", 0.3383, 0, 0.9316]], "relaxed_in": "r²SCAN+rVV10", "starting_structure": "a calculated one from the Alexandria database"}, "values": {"sites": {"Al1": {"Vzz_1e21_V_per_m2": -3.55, "asymmetry": 0.18, "Vzz_axis": "towards a neighbouring Al", "isotope": "27Al", "quadrupole_coupling_size_MHz": 12.6, "highest_NQR_line_MHz": 3.76}, "Al2": {"Vzz_1e21_V_per_m2": -2.67, "asymmetry": 0.09, "Vzz_axis": "towards a neighbouring Al", "isotope": "27Al", "quadrupole_coupling_size_MHz": 9.47, "highest_NQR_line_MHz": 2.84}, "Al3": {"Vzz_1e21_V_per_m2": -3.31, "asymmetry": 0.11, "Vzz_axis": "towards a neighbouring Al", "isotope": "27Al", "quadrupole_coupling_size_MHz": 11.7, "highest_NQR_line_MHz": 3.51}, "S1": {"Vzz_1e21_V_per_m2": -4.7, "asymmetry": 0.46, "isotope": "33S", "quadrupole_coupling_size_MHz": 7.88, "highest_NQR_line_MHz": 4.08}, "S2": {"Vzz_1e21_V_per_m2": -3.22, "asymmetry": 0.53, "isotope": "33S", "quadrupole_coupling_size_MHz": 5.4, "highest_NQR_line_MHz": 2.82}, "S3": {"Vzz_1e21_V_per_m2": -4.23, "asymmetry": 0.04, "isotope": "33S", "quadrupole_coupling_size_MHz": 7.09, "highest_NQR_line_MHz": 3.55}}}, "ground_state": {"method": "r²SCAN+rVV10", "program": "dft", "energy_above_hull_meV_per_atom": 81, "magnetic_order": "none"}, "notes_on_the_results": {"notes": ["By Löwdin's projections, Al1's p orbital along the axis of Vzz holds 0.76 electrons, and the two across it 0.46 each on average; Al2's p orbital along the axis of Vzz holds 0.74 electrons, and the two across it 0.51 each on average; Al3's p orbital along the axis of Vzz holds 0.73 electrons, and the two across it 0.51 each on average. These counts move charge from anions to cations, so they compare only between sites with like neighbours, and to about 0.03 electron. In our tests such counts followed large changes of a gradient, but not always those of about 10%.", "The remaining notes are on the crystal's structure and ground state.", "Another structure of this formula, one built by analogy with a form of GaS, in space group P6_3/mmc, lies 41 meV per atom below the crystal."]}, "run_times": {"this_property": ["r²SCAN+rVV10 single point with electric field gradients (12 atoms, 180 k-points): 7 s on 16 vCPUs (Intel Xeon).", "r²SCAN+rVV10 single point (12 atoms, 180 k-points): 8 s on 16 vCPUs (AMD EPYC).", "Together these used 4.0 vCPU-minutes."]}}